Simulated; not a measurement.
{"formula": "AuRuF6", "space_group": "C2/m", "property": "electric field gradients and quadrupole couplings", "method": {"name": "r²SCAN+rVV10", "program": "dft", "known_error": "These runs use the DFT code's usual PAW data, as the ground state did."}, "notes": ["The gradients are for atoms at rest. Vzz is the tensor's principal value of largest size. A coupling is the size of eQVzz/h, for the isotope's tabulated quadrupole moment Q (Stone, IAEA, INDC(NDS)-0833, 2021). A site's number counts its element's sites in the structure's order.", "Spin–orbit coupling is left out, which can move the gradients at and beside Au. In our tests it moved some heavy elements' by next to nothing, and Bi's in Bi₂Se₃ by over half.", "The gradients are those of the magnetic state, whose order, uneven filling of the orbitals or slight distortion can give a site a gradient or an asymmetry that the structure's symmetry forbids. Where it makes a site's atoms differ, the largest is given. An NQR line leaves out the hyperfine field of that order, which would split it.", "The gradient at Ru depends on how its open d shell is filled, which spin–orbit coupling, left out here, can change. In our tests on four salts of Fe with nearly degenerate d orbitals, the splittings were mostly 1.6 to 3 times too large.", "The remaining notes are on the crystal's structure and ground state.", "Without a U, the gap in r²SCAN+rVV10 of a compound with moments on an open d shell can be several times too narrow.", "With spin–orbit coupling a gap in r²SCAN+rVV10 is usually too narrow, so it needn't be nearer the real one than the gap without.", "The magnetic orders were compared without spin–orbit coupling, which is strong on Ru, and can change which is lowest.", "r²SCAN+rVV10 can choose the wrong magnetic order, or give one to a crystal that really has none."], "structure": {"cell": {"a": 5.824, "b": 7.724, "c": 4.793, "beta": 94.38}, "sites": [["Au", "2a", 0, 0, 0], ["Ru", "2d", 0, 0.5, 0.5], ["F", "4i", 0.2071, 0, 0.6509], ["F", "8j", 0.1121, 0.3322, 0.7558]], "relaxed_in": "r²SCAN+rVV10", "starting_structure": "a calculated one from the Alexandria database"}, "values": {"sites": {"Au": {"Vzz_1e21_V_per_m2": -6.64, "asymmetry": 0.41, "Vzz_axis": "towards a neighbouring F", "isotope": "197Au", "quadrupole_coupling_size_MHz": 87.8, "highest_NQR_line_MHz": 45.1}, "Ru": {"Vzz_1e21_V_per_m2": 8.04, "asymmetry": 0.36, "isotope": "101Ru", "quadrupole_coupling_size_MHz": 89.4, "highest_NQR_line_MHz": 26.2}, "F1": {"Vzz_1e21_V_per_m2": 18.4, "asymmetry": 0.22}, "F2": {"Vzz_1e21_V_per_m2": 12.8, "asymmetry": 0.22}}}, "ground_state": {"method": "r²SCAN+rVV10", "program": "dft", "energy_above_hull_meV_per_atom": 57, "magnetic_order": "antiferromagnetic"}, "notes_on_the_results": {"notes": ["By Löwdin's projections in the DFT code, Au's d orbitals hold 9.69 electrons, and dxy + dx²−y² − (dxz + dyz)/2 − dz² is +0.22, with z along the axis of Vzz. These counts move charge from anions to cations, so they compare only between sites with like neighbours, and to about 0.03 electron. A positive imbalance makes Vzz more positive, but uneven p orbitals, which aren't counted, often outweigh it.", "The gradient at Au is less sure than the known error says. Those of linear gold(I) were 11 to 38% too small, and those of square-planar gold(III) up to 1.9 mm/s off, most of all where the measured one is near zero."]}, "run_times": {"this_property": ["r²SCAN+rVV10 single point with electric field gradients (16 atoms, 180 k-points, spin-polarised): 96 s on 4 vCPUs (Intel Xeon).", "r²SCAN+rVV10 single point (16 atoms, 180 k-points, spin-polarised): 25 s on 16 vCPUs (AMD EPYC).", "Together these used 13 vCPU-minutes."]}}